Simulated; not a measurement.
{"formula": "Rb3KF6", "space_group": "C2/m", "property": "relaxed structure and formation energy", "method": {"name": "r²SCAN", "program": "dft", "known_error": "On oxides and halides in our tests, it missed measured formation enthalpies by 0.07 eV per atom and volumes by 1% on average. Its competing phases and elements may have used any of our builds. Put on one zero, their energies agreed within 0.13 meV per atom in nine of ten, but about one magnetic run in fifty ended in another state."}, "notes": ["The hull is built from a list of measured and predicted phases of these elements, in the same method. Most of those were relaxed by a learned potential and then loosely by DFT, which in a few left the potential's cell as it was.", "A label such as Rb1 counts that element's sites, in the structure's order.", "The formation energy is relative to bcc Rb, bcc K and F₂ molecules.", "Our list of phases has no other structure of this formula, so none was compared.", "Where the moments lie on non-metals, the gap in r²SCAN can be far narrower than a hybrid functional's.", "r²SCAN can choose the wrong magnetic order, or give one to a crystal that really has none."], "structure": {"cell": {"a": 9.42, "b": 9.132, "c": 7.039, "beta": 131.23}, "sites": [["Rb", "2a", 0, 0, 0], ["Rb", "4h", 0, 0.2854, 0.5], ["K", "2b", 0, 0.5, 0], ["F", "4i", 0.2982, 0, 0.5124], ["F", "8j", 0.247, 0.1454, 0.9735]], "relaxed_in": "r²SCAN", "before_relaxation": {"source": "a calculated one from the Alexandria database", "space_group": "C2/m", "cell": {"a": 9.337, "b": 9.854, "c": 7.017, "beta": 130.94}, "sites": [["Rb", "2a", 0, 0, 0], ["Rb", "4h", 0, 0.2907, 0.5], ["K", "2b", 0, 0.5, 0], ["F", "4i", 0.3007, 0, 0.5093], ["F", "8j", 0.2428, 0.1491, 0.9642]]}}, "values": {"formation_energy_eV_per_atom": -2.308, "energy_above_hull_meV_per_atom": 75, "cohesive_energy_eV_per_atom": 3.14, "band_gap_eV": 1.08, "gap_is_direct": true, "least_direct_gap_eV": 1.08, "density_g_per_cm3": 2.99, "volume_Å3_per_atom": 22.77, "magnetic_order": "antiferromagnetic", "kind_of_order_is_decided_in_this_method": true, "net_moment_μB_per_formula_unit": 0.0, "dimensions_of_bonding": 3, "is_polar": false, "nearest_neighbours_Å": {"F–F": 1.94, "K–F": 2.61, "Rb–F": 2.75}, "neighbours": {"Rb1": "6 F (2 at 2.75 and 4 at 2.79 Å)", "Rb2": "6 F (2 at 2.77, 2 at 2.82 and 2 at 2.86 Å)", "K": "6 F (2 at 2.61 and 4 at 2.62 Å)", "F1": "1 K at 2.61 Å and 3 Rb (1 at 2.75 and 2 at 2.77 Å)", "F2": "1 F at 1.94 Å, 1 K at 2.62 Å and 3 Rb (1 at 2.79, 1 at 2.82 and 1 at 2.86 Å)"}, "shortest_distances_of_other_pairs_Å": {"Rb–Rb": 3.92}, "lowest_mixture_of_other_formulas": [{"formula": "RbF2", "space_group": "I4/mmm", "share_of_atoms": 0.6, "formation_energy_eV_per_atom": -2.038, "structure_is_from": "Alexandria"}, {"formula": "KF", "space_group": "Fm-3m", "share_of_atoms": 0.2, "formation_energy_eV_per_atom": -2.929, "structure_is_from": "the Materials Project"}, {"formula": "RbF", "space_group": "Fm-3m", "share_of_atoms": 0.2, "formation_energy_eV_per_atom": -2.87, "structure_is_from": "the Materials Project"}], "energy_above_that_mixture_meV_per_atom": 75}, "notes_on_the_results": {"notes": ["DFT reaches this structure both by itself and after a learned potential has taken the relaxation's first steps. No distortion of lower symmetry was looked for, except any that an order of spins or orbitals brings, so the crystal may be unstable against one.", "The band gap is direct, at a point near k = (0.24, 0.61, −0.12). The valence bands are as high at the zone-boundary point k = (0, 0, 0.5), to within 0.01 eV. The conduction bands are as low at the zone-boundary point k = (0.5, 0.5, −0.5), to within 0.01 eV. Here k is in the reciprocal axes of the conventional cell."]}, "run_times": {"relaxation_and_ground_state": ["The learned potential PET-MAD, first guess at the structure, which DFT may not use (10 atoms): 12 s on 4 vCPUs (AMD EPYC).", "r²SCAN single point, 12 runs (10 atoms): from 4 s (60 k-points, light settings) to 7 s (96 k-points, spin-polarised, light settings) on 4 vCPUs (AMD EPYC), summing to 75 s.", "r²SCAN single point, 21 runs (spin-polarised): from 3 s (20 atoms, 30 k-points, light settings) to 13 s (20 atoms, 50 k-points, light settings) on 16 vCPUs, summing to 2.5 min.", "r²SCAN relaxation, 7 runs (10 atoms, spin-polarised): from 6 s (80 k-points, 2 steps) to 26 s (168 k-points, 6 steps) on 16 vCPUs, summing to 1.7 min.", "r²SCAN single point, 7 runs (10 atoms, spin-polarised, light settings): from 14 s (60 k-points) to 73 s (100 k-points) on 4 vCPUs (AMD EPYC), summing to 5.1 min.", "r²SCAN single point with band energies, 3 runs (10 atoms, 168 k-points, spin-polarised): from 9 s (bands at 15 k-points) to 39 s (bands at 182 k-points) on 16 vCPUs, summing to 82 s.", "Together these used 1.9 vCPU-hours."]}}